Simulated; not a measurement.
{"step": "N2* → 2 N*", "face": "IrAl(110)", "about": "Part of a network of reactions for the thermal atomic layer deposition of IrAl on itself. The slab was cut from the crystal at rev-vdW-DF2's lattice (a = 3.006 Å), and is 6.5 Å thick, with its lowest 50% of atoms held and Al and Ir outermost. In rev-vdW-DF2 it had the lowest surface energy, by only 1 to 3%, of 8 endings of 5 low-index faces that aren't polar, each in its smallest cell, at chemical potentials midway between those of the film's equilibria with its two neighbouring solids. In rev-vdW-DF2's tests of this slab with Cl, CO and an adatom, a finer k-mesh than the energies' moved an energy of adsorption by up to 0.04 eV (2.2%), a wider cell (where the site was the same) by 0.02 eV (1.0%), and more held layers by 0.08 eV (4.1%), where the percentages are of those energies' mean size.", "method": "Plane-wave PAW DFT in our DFT code. rev-vdW-DF2 made the structures and vibrations, from starts that learned potentials proposed, and r²SCAN+rVV10, optB88-vdW and RPBE are single points on those structures. optB88-vdW is close kin to rev-vdW-DF2, so their agreement shows little, and RPBE has no dispersion, so it binds large fragments too weakly. A star marks what is adsorbed. Each fragment is alone in its cell on a clean face, where a film that grows is crowded and rough. Energies are electronic, with no zero-point energy unless they say so. The slab is Al32Ir32, with its lowest 32 atoms held, in a cell of 1.02 nm² by 22.5 Å, with a dipole correction. Its k-mesh is 2×2 shifted for structures and 3×3 for energies, which are extrapolated from a Gaussian smearing of 0.2 eV. Each energy had a search for lower electronic states. rev-vdW-DF2's also tested for a magnet, and the other methods have spin only where it found one. Wavenumbers are with the slab held still, so by the reduced mass the stretch of a bond to one of its atoms is too low, by up to about half where that atom is much the lighter. Reactants and products are each at their lowest found, and apart, from runs that aren't among those timed here. Free molecules and solids were relaxed in rev-vdW-DF2 too, in cells and meshes of their own, and each method has one cutoff for them and the slab. Atoms count as bonded within 1.22 times the sum of their covalent radii plus 0.1 Å, and hollows of different stacking aren't told apart.", "search": "The learned potential PET-MAD began 18 scans and 40 guesses with the bonds half made, and refined the lowest, which it also tried at 24 other places. Another learned potential climbed from 32 copies of the lowest tops. DFT tried 2 of the lowest paths, and a lower one may exist. Moves between sites and conformers are taken to be faster than the step. One calculator jumped between all these structures, which is the likely cause of any warning on its trajectory's energy.", "known_errors": ["Against 15 barriers of small molecules on Ru, Rh, Ir and NiAl, derived from measurements (three are those of functionals that match molecular beams, one of them RPBE), the mean absolute error was 0.41 eV (46% of the mean size) in rev-vdW-DF2, 0.50 (55%) in r²SCAN+rVV10, 0.35 (39%) in optB88-vdW and 0.16 (18%) in RPBE. On average rev-vdW-DF2 put the 7 from the gas 0.56 eV (77%) too low, the 5 splittings on the surface 0.29 eV (31%) too low and the 3 recombinations 0.28 eV (22%) too high. In rev-vdW-DF2, 29 differences between them of over 0.2 eV (0.87 on average) were 58% off, and 86% had the right sign. So rev-vdW-DF2 missed our pass mark (0.2 eV and 25%, with differences under 50% off and 85% right in sign). RPBE met it. Trends between faces are barely tested. No measured case had a halogen, a precursor or a large ligand, or was on Mo or a silicide.", "A random 162 steps were searched again on PET-MAD alone, about three times as hard and from another seed. In rev-vdW-DF2 its top was over 0.1 eV lower (about 14% of a typical barrier) in 24, and that much higher in 11. Only 10 of the lower ones were converged saddles that lead to the products, and those were at most 0.5 eV lower.", "As a test of the program alone, VASP made r²SCAN+rVV10 single points on the same structures for 1099 steps of smaller fragments without spin. Its barriers differed from our DFT code's by a mean 0.004 eV (0.6% of their mean size), and by at most 0.03."], "outcome": "The top is a saddle that was converged on DFT's forces, with a negative curvature along its mode. DFT relaxations from its two sides gave the structures before and after it. Those could stop at 0.05 eV/Å, so either may be a shelf and no true minimum.", "top_above_the_reactants_eV": {"rev-vdW-DF2": 2.89, "r²SCAN+rVV10": 3.07, "optB88-vdW": 2.84, "RPBE": 3.34, "range": "0.50 eV, 16% of their mean size (0.23 eV without RPBE)"}, "top_above_the_free_molecule_eV": {"rev-vdW-DF2": 2.3, "r²SCAN+rVV10": 2.36, "optB88-vdW": 2.29, "RPBE": 3.14, "range": "0.85 eV, 34% of their mean size (0.07 eV without RPBE)", "signs": "agree"}, "reaction_energy_eV": {"rev-vdW-DF2": 0.73, "r²SCAN+rVV10": 0.63, "optB88-vdW": 0.58, "RPBE": 1.41, "range": "0.83 eV, 99% of their mean size (0.15 eV without RPBE)", "signs": "agree"}, "rates": {"about": "By transition-state theory, at kT/h over the highest in free energy of the top and the two sides, with no tunnelling, diffusion or count of equivalent paths. Where two fragments meet, a constant is per site, and is to be multiplied by both coverages. The adsorbate's atoms vibrate harmonically on a rigid slab, with imaginary modes and those under 50 cm⁻¹ raised to that, which understates the entropy of what is loosely bound.", "°C": [200, 300, 400], "forward": {"rev-vdW-DF2_zero_point_change_to_the_top_eV": -0.07, "rev-vdW-DF2_prefactor_over_the_top_at_300_°C_per_s": "7.0e+11", "log10_rate_constant_per_s": {"rev-vdW-DF2": [-18.2, -13.0, -9.3], "r²SCAN+rVV10": [-20.0, -14.5, -10.6], "optB88-vdW": [-17.6, -12.5, -8.8], "RPBE": [-23.0, -16.9, -12.6], "range": [5.4, 4.4, 3.8], "range_without_RPBE": [2.4, 2.0, 1.8]}}, "backward": {"rev-vdW-DF2_zero_point_change_to_the_top_eV": -0.02, "rev-vdW-DF2_prefactor_over_the_top_at_300_°C_per_s": "5.5e+12", "log10_rate_constant_per_s": {"rev-vdW-DF2": [-10.2, -6.1, -3.3], "r²SCAN+rVV10": [-13.0, -8.5, -5.3], "optB88-vdW": [-11.1, -6.9, -4.0], "RPBE": [-7.6, -4.0, -1.5], "range": [5.4, 4.5, 3.8], "range_without_RPBE": [2.8, 2.4, 2.0]}}, "from_the_gas": {"about": "Of an ideal gas that is trapped at every collision, and then either leaves or takes this step, on 15 sites a nm².", "collisions_per_site_and_s_at_10_Pa": [15000.0, 14000.0, 13000.0], "log10_chance_per_collision": {"rev-vdW-DF2": [-28.0, -23.7, -20.6], "r²SCAN+rVV10": [-28.6, -24.2, -21.1], "optB88-vdW": [-27.9, -23.6, -20.6], "RPBE": [-37.0, -31.1, -27.0], "range": [9.1, 7.5, 6.4], "range_without_RPBE": [0.7, 0.6, 0.5]}}}, "in_rev-vdW-DF2": {"apart": {"N2*": "N to 1 Ir", "N*": "N to 2 Al and 2 Ir"}, "along_the_path": {"before": {"eV_against_the_top_on_the_structures_mesh": -1.3, "parting_N1–N2_Å": 1.3, "bonded": "N to 1 Al and 1 Ir (×2)"}, "top": {"eV_against_the_top_on_the_structures_mesh": 0.0, "parting_N1–N2_Å": 2.02, "bonded": "N to 1 Al and 1 Ir; N to 2 Al and 1 Ir"}, "after": {"eV_against_the_top_on_the_structures_mesh": -1.33, "parting_N1–N2_Å": 2.87, "bonded": "N to 1 Al and 2 Ir; N to 2 Al and 1 Ir"}}, "at_the_top": {"bonds_to_the_slab_Å": {"N1–Al(s)": [1.87], "N1–Ir(s)": [1.89], "N2–Al(s)": [1.88, 2.21], "N2–Ir(s)": [1.93]}, "bader_charge_e": -2.11, "bader_charges_e": {"N1": -0.94, "N2": -1.17}, "work_function_eV": {"clean": 5.22, "with_it": 5.36}, "d_band_centre_of_the_bonded_atoms_when_clean_eV": -1.69, "largest_move_of_a_slab_atom_Å": 0.33, "wavenumbers_cm-1": "290i 198 452 473 538 571", "structure_Å": "N1 0.00 0.00 1.18; N2 0.85 -1.82 0.98; Al(s) 1.57 0.11 0.18; Ir(s) -1.34 0.11 -0.14; Al(s) -0.63 -2.60 0.13; Ir(s) 2.21 -2.47 -0.21"}}, "notes": ["No barrier was sought between the gas and its adsorbed state."], "run_times": ["a search for a fragment's poses with the learned potential PET-MAD (66 atoms): 96 s on 16 vCPUs (AMD EPYC).", "a search for a step's saddles with the learned potential PET-MAD (66 atoms): 204 s on 16 vCPUs (AMD EPYC).", "rev-vdW-DF2 search for a saddle and its ends in our DFT code, with the learned potential PET-MAD choosing the steps (66 atoms): 554 s on 16 vCPUs (Intel Xeon).", "rev-vdW-DF2 relaxation of a slab in our DFT code (64 atoms): 18 s on 16 vCPUs (AMD EPYC).", "rev-vdW-DF2 single point on a slab in our DFT code, with a search for lower electronic states, 3 runs (64 to 66 atoms): 18 to 203 s each on 16 vCPUs (AMD EPYC).", "r²SCAN+rVV10 single point on a slab in our DFT code, with a search for lower electronic states, 2 runs (64 to 66 atoms): 67 to 86 s each on 16 vCPUs (AMD EPYC).", "optB88-vdW single point on a slab in our DFT code, with a search for lower electronic states, 2 runs (64 to 66 atoms): 24 to 135 s each on 16 vCPUs (AMD EPYC, Intel Xeon).", "RPBE single point on a slab in our DFT code, with a search for lower electronic states, 2 runs (64 to 66 atoms): 18 to 48 s each on 16 vCPUs (AMD EPYC, Intel Xeon).", "searches for saddles and their ends with a learned potential, and not DFT (66 atoms): 4 s on one shared H100.", "rev-vdW-DF2 force constants of an adsorbate by finite differences in our DFT code (66 atoms): 96 s on 16 vCPUs (AMD EPYC)."]}